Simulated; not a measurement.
{"formula": "BaRh2Sn", "space_group": "Pmmn", "property": "Bader charges", "method": {"name": "r²SCAN, with Bader's analysis of the density", "program": "our DFT code", "known_error": "In our tests on over 100 crystals, our DFT code's and VASP's mean charges of an element differed by 0.01 e in the median, and by about 0.3 e at most, in perchlorates, where our DFT code's match a calculation with all the electrons."}, "notes": ["A Bader charge is not an oxidation state: in a salt it's usually smaller, and in an alloy it also counts how the atoms share the space.", "Our own script averages the atoms' charges, and gives any maximum of the density on a bond between two like atoms of a non-metal or metalloid to those atoms.", "Electrons between the atoms, as in an electride, count as an atom's unless the density has a maximum there.", "The values leave out spin–orbit coupling."], "caution": "The crystal's structure or ground state is in some doubt; see the notes after the results.", "values": {"mean_charges_e": {"Ba": 1.25, "Rh": -0.74, "Sn": 0.23}, "mean_basin_volumes_Å3": {"Ba": 28.1, "Rh": 23.4, "Sn": 23.9}}, "structure": {"origin_choice": 2, "cell": {"a": 4.491, "b": 7.055, "c": 6.232}, "sites": [["Ba", "2a", 0.25, 0.25, 0.1391], ["Rh", "4e", 0.25, 0.0522, 0.6214], ["Sn", "2b", 0.25, 0.75, 0.3621]], "relaxed_in": "r²SCAN", "starting_structure": "a calculated one from the Alexandria database"}, "ground_state": {"method": "r²SCAN", "program": "our DFT code", "energy_above_hull_meV_per_atom": 41, "magnetic_order": "none"}, "notes_on_the_results": {"notes": ["The remaining notes are on the crystal's structure and ground state.", "Another structure of this formula, one from Alexandria in space group R-3m, lies 21 meV per atom below the crystal."]}, "run_times": {"this_property": ["Our DFT code, r²SCAN single point with Bader charges (8 atoms, 480 k-points): 53 s on 4 vCPUs (Intel Xeon)."]}}